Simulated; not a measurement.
{"formula": "SnSiTe3", "space_group": "C2/m", "property": "relaxed structure and formation energy", "method": {"name": "r²SCAN+rVV10", "program": "dft", "known_error": "On crystals of molecules or chains in our tests, it missed measured formation enthalpies by 0.07 eV per atom and volumes by 3% on average. Its competing phases and elements may have used any of our builds. Put on one zero, their energies agreed within 0.13 meV per atom in nine of ten, but about one magnetic run in fifty ended in another state."}, "notes": ["A learned potential took the relaxation's first steps, and DFT finished it. No distortion of lower symmetry was looked for, except any that an order of spins or orbitals brings, so the crystal may be unstable against one.", "The values with spin–orbit coupling rest on a further run, with no atom moved. All the others leave it out.", "The hull is built from a list of measured and predicted phases of these elements, in the same method. Most of those were relaxed by a learned potential and then loosely by DFT, which in a few left the potential's cell as it was.", "A label such as Te1 counts that element's sites, in the structure's order.", "The formation energy is relative to grey Sn, diamond Si and trigonal Te."], "caution": "Some of these results are doubtful; see the notes after them.", "structure": {"cell": {"a": 21.13, "b": 4.124, "c": 7.802, "beta": 96.01}, "sites": [["Sn", "4i", 0.2427, 0, 0.2176], ["Si", "4i", 0.4249, 0, 0.4742], ["Te", "4i", 0.1515, 0, 0.5551], ["Te", "4i", 0.3381, 0, 0.9496], ["Te", "4i", 0.4977, 0, 0.7503]], "relaxed_in": "r²SCAN+rVV10", "before_relaxation": {"source": "a calculated one from the Alexandria database", "space_group": "C2/m", "cell": {"a": 21.143, "b": 4.183, "c": 8.052, "beta": 95.52}, "sites": [["Sn", "4i", 0.2447, 0, 0.2143], ["Si", "4i", 0.4245, 0, 0.4748], ["Te", "4i", 0.1525, 0, 0.5535], ["Te", "4i", 0.3379, 0, 0.9449], ["Te", "4i", 0.4969, 0, 0.7445]]}}, "values": {"formation_energy_eV_per_atom": -0.1, "energy_above_hull_meV_per_atom": 92, "cohesive_energy_eV_per_atom": 3.26, "band_gap_eV": 0.08, "gap_is_direct": false, "least_direct_gap_eV": 0.48, "density_g_per_cm3": 5.2, "volume_Å3_per_atom": 33.81, "magnetic_order": "none", "formation_energy_with_spin_orbit_eV_per_atom": -0.091, "band_gap_with_spin_orbit_eV": 0.07, "least_direct_gap_with_spin_orbit_eV": 0.44, "dimensions_of_bonding": 1, "is_polar": false, "nearest_neighbours_Å": {"Si–Te": 2.51, "Sn–Te": 2.9}, "neighbours": {"Sn": "6 Te at 2.90 to 3.42 Å", "Si": "4 Te (1 at 2.51, 1 at 2.52 and 2 at 2.61 Å) [SiTe₄ tetrahedron, angles 102 to 113°]", "Te1": "2 Si at 2.61 Å (104° apart) and 3 Sn (2 at 3.40 and 1 at 3.42 Å)", "Te2": "3 Sn (2 at 2.90 and 1 at 3.05 Å)", "Te3": "2 Si at 2.51 and 2.52 Å (78° apart)"}, "shortest_distances_of_other_pairs_Å": {"Si–Si": 3.15}, "lowest_mixture_of_other_formulas": [{"formula": "Sn3Te4", "space_group": "R-3m", "share_of_atoms": 0.467, "formation_energy_eV_per_atom": -0.252, "structure_is_from": "Alexandria"}, {"formula": "Si2Te3", "space_group": "P1", "share_of_atoms": 0.333, "formation_energy_eV_per_atom": -0.097, "structure_is_from": "our own calculations"}, {"formula": "SiTe2", "space_group": "P2_1/c", "share_of_atoms": 0.2, "formation_energy_eV_per_atom": -0.082, "structure_is_by_analogy": true}], "energy_above_that_mixture_meV_per_atom": 66}, "notes_on_the_results": {"notes": ["With a gap as narrow as this crystal's, r²SCAN+rVV10 can put the wrong valley lowest, as it does in Ge.", "Through its 6 Te, Sn shares edges with 6 Sn and 1 Si, and corners with 4 Si. Through its 4 Te, Si shares edges with 1 Sn and 1 Si, and corners with 4 Sn and 2 Si (Si–Te–Si 104°).", "The strongest bonds, judged by their lengths, form chains, and the shortest contact between those is Sn–Te at 3.40 Å.", "The crystal lies 92 meV per atom above another structure of this formula, one from OQMD in space group P-31m. That structure has a formation energy of −0.191 eV per atom and 31.3 Å³ per atom, and is listed with 10 atoms in its primitive cell. On its own mesh of k-points, that structure's gap is zero in r²SCAN+rVV10.", "No moments survive from a start with parallel spins.", "The band gap is indirect, from a point near k = (0, 0.16, 0.5) to the zone-boundary point k = (0, 0, 0.5). At their nearest, the two edges' k-points lie 0.24 Å⁻¹ apart. The least direct gap lies at the zone-boundary point k = (0, 0, 0.5). Here k is in the reciprocal axes of the conventional cell.", "Spin–orbit coupling changes the gap by at most a third, and on average narrows the direct gaps by under a third of the least one, so the bands are taken not to be inverted by it.", "In r²SCAN+rVV10, a gap as narrow as this crystal's is often half the real one, or less."]}, "run_times": {"relaxation_and_ground_state": ["The learned potential PET-MAD, first guess at the structure, which DFT may not use (10 atoms): 17 s on 4 vCPUs (AMD EPYC).", "r²SCAN+rVV10 single point, 2 runs (10 atoms, 36 k-points): 11 s and 16 s (spin-polarised) on 4 vCPUs (AMD EPYC).", "r²SCAN+rVV10 relaxation, 2 runs (10 atoms): 10 s (135 k-points, 2 steps) and 21 s (60 k-points, 10 steps) on 16 vCPUs (AMD EPYC).", "r²SCAN+rVV10 single point with band energies, 2 runs (10 atoms, 80 k-points): 6 s (bands at 19 k-points) and 12 s (bands at 134 k-points) on 16 vCPUs (AMD EPYC).", "r²SCAN+rVV10+SOC single point with band energies, 2 runs (10 atoms, 36 k-points): 13 s (bands at 12 k-points) and 13 s (with a search for the band edges over many further k-points) on 16 vCPUs (AMD EPYC).", "Together these used 23 vCPU-minutes."]}}